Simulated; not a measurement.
{"formula": "Y3Al3Cr2O12", "space_group": "Ia-3d", "property": "phonon spectrum", "method": {"name": "harmonic phonons by finite displacements in r²SCAN+U", "program": "The DFT code for the forces and phonopy 4.13 for the interpolation, with our own scripts for the force constants and sums", "known_error": "In our tests of r²SCAN on magnetic insulators, mostly with a U, the highest optical frequency at Γ, without any longitudinal shift, was typically 1% from the measured one and at worst 35% (17 crystals), and the entropy, which lacks the spins' part, up to 22% too low (4)."}, "notes": ["The force constants are from frozen waves at 2 distinct wavevectors, on a superlattice that is at least 12 Å across.", "The LO–TO splitting is from Born charges and ε∞ found by perturbation theory with PBEsol+U, on the crystal as relaxed in PBEsol+U, with a U of 2.8 eV on Cr, so the longitudinal modes and the highest frequency are less sure than the rest.", "The sums over the modes are given whether or not the crystal survives to each temperature, and leave out anharmonicity, thermal expansion and the spins' part.", "An instability between the calculated wavevectors could be missed, as could a weak one to a uniform strain.", "The Debye temperature is that of a Debye spectrum with the same mean frequency, and can lie far from the usual one, which rests on the sound waves.", "The dispersion's lines are in the reciprocal axes of the conventional cell, and run from Γ up to the wave that doubles the primitive cell. A point with * is interpolated, which is least sure for the lowest branches, and can make a real mode imaginary. At ζ = 0 the longitudinal modes have their shift for that direction. Only the lowest and the highest modes are listed, and … stands for the rest.", "The remaining notes are on the crystal's structure and ground state.", "In our tests on oxides, the gap in r²SCAN with a U missed measured ones by 0.5 eV on average, and was about as often too wide as too narrow.", "r²SCAN+U can choose the wrong magnetic order, or give one to a crystal that really has none."], "caution": "The crystal's structure or ground state is in some doubt; see the notes after the results.", "structure": {"cell": {"a": 12.14}, "sites": [["Y", "24c", 0.125, 0, 0.25], ["Al", "24d", 0.375, 0, 0.25], ["Cr", "16a", 0, 0, 0], ["O", "96h", 0.031, 0.0539, 0.6527]], "relaxed_in": "r²SCAN+U (U = 1 eV on Cr)", "starting_structure": "a calculated one from the Materials Project"}, "values": {"has_imaginary_modes": false, "highest_frequency_cm-1": 845, "optical_frequencies_at_gamma_cm-1": [115, 115, 115, 129, 129, 129, 135, 135, 135, 142, 142, 142, 144, 144, 144, 153, 153, 153, 154, 155, 155, 158, 165, 165, 165, 177, 177, 177, 195, 195, 195, 198, 198, 202, 202, 202, 213, 213, 213, 223, 223, 223, 231, 231, 237, 237, 237, 237, 237, 237, 241, 253, 253, 253, 255, 255, 255, 256, 256, 256, 270, 271, 271, 271, 278, 278, 280, 280, 280, 284, 284, 284, 301, 301, 301, 314, 314, 314, 320, 323, 323, 323, 329, 329, 329, 337, 337, 341, 341, 341, 342, 342, 346, 346, 346, 347, 347, 347, 349, 349, 349, 351, 351, 358, 358, 358, 358, 358, 358, 368, 369, 369, 369, 372, 374, 374, 377, 389, 389, 394, 394, 394, 399, 399, 399, 401, 413, 413, 413, 418, 418, 418, 421, 421, 427, 427, 427, 428, 428, 444, 444, 444, 445, 445, 445, 445, 445, 445, 447, 447, 447, 449, 449, 449, 482, 482, 482, 483, 483, 484, 484, 484, 505, 505, 505, 518, 518, 518, 527, 527, 527, 531, 531, 531, 533, 533, 539, 551, 551, 551, 556, 556, 556, 575, 575, 586, 586, 586, 627, 677, 677, 677, 686, 686, 686, 692, 692, 692, 699, 699, 699, 702, 702, 702, 718, 718, 720, 720, 720, 726, 729, 729, 729, 731, 731, 731, 742, 742, 748, 748, 748, 748, 748, 755, 755, 755, 767, 767, 767, 776, 776, 776, 811, 833, 845, 845, 845], "frequencies_at_zone_boundary_cm-1": {"H": [106, 106, 106, 106, 106, 106, 109, 109, 113, 113, 113, 113, 146, 146, 146, 146, 146, 146, 148, 148, 148, 148, 171, 171, 171, 171, 181, 181, 181, 181, 181, 181, 197, 197, 197, 197, 197, 197, 202, 202, 208, 208, 208, 208, 208, 208, 236, 236, 241, 241, 241, 241, 241, 241, 259, 259, 259, 259, 264, 264, 265, 265, 265, 265, 265, 265, 270, 270, 270, 270, 270, 270, 294, 294, 308, 308, 308, 308, 308, 308, 318, 318, 318, 318, 318, 318, 325, 325, 325, 325, 338, 338, 338, 338, 338, 338, 349, 349, 349, 349, 349, 349, 352, 352, 352, 352, 355, 355, 377, 377, 377, 377, 377, 377, 381, 381, 381, 381, 381, 381, 400, 400, 400, 400, 400, 400, 401, 401, 401, 401, 414, 414, 415, 415, 415, 415, 415, 415, 422, 422, 422, 422, 422, 422, 445, 445, 445, 445, 451, 451, 454, 454, 454, 454, 454, 454, 464, 464, 464, 464, 464, 464, 507, 507, 507, 507, 507, 507, 527, 527, 527, 527, 537, 537, 537, 537, 537, 537, 539, 539, 539, 539, 539, 539, 548, 548, 594, 594, 594, 594, 594, 594, 678, 678, 678, 678, 694, 694, 694, 694, 694, 694, 696, 696, 696, 696, 717, 717, 719, 719, 719, 719, 719, 719, 729, 729, 729, 729, 729, 729, 749, 749, 749, 749, 749, 749, 771, 771, 771, 771, 771, 771, 798, 798, 831, 831, 831, 831, 831, 831]}, "dispersion_cm-1": {"(ζ, 0, 0)": {"ζ = 0": [0, 0, 0, 115, 115, 115, 129, 129, 129, 135, 135, 135, 142, 142, 142, 144, 144, 144, 153, 153, 154, 155, 155, 158, 160, 165, 165, 166, 177, 177, 177, "…", 776, 776, 776, 811, 821, 833, 845, 845, 845], "ζ = 1/2*": [59, 59, 108, 112, 115, 115, 120, 120, 121, 122, 127, 135, 135, 139, 139, 141, 144, 144, 145, 149, 156, 156, "…", 817, 825, 832, 839, 839, 840], "ζ = 1": [106, 106, 106, 106, 106, 106, 109, 109, 113, 113, 113, 113, 146, 146, 146, 146, 146, 146, 148, 148, 148, 148, 171, 171, 171, 171, 181, 181, 181, 181, 181, 181, 197, 197, 197, 197, 197, 197, 202, 202, 208, 208, 208, 208, 208, 208, 236, 236, 241, 241, 241, 241, 241, 241, 259, 259, 259, 259, 264, 264, 265, 265, 265, 265, 265, 265, "…", 729, 729, 729, 729, 729, 729, 749, 749, 749, 749, 749, 749, 771, 771, 771, 771, 771, 771, 798, 798, 831, 831, 831, 831, 831, 831]}, "(ζ, ζ, 0)": {"ζ = 0": [0, 0, 0, 115, 115, 115, 129, 129, 129, 135, 135, 135, 142, 142, 142, 144, 144, 144, 153, 153, 154, 155, 155, 158, 160, 165, 165, 166, 177, 177, 177, "…", 776, 776, 776, 811, 821, 833, 845, 845, 845], "ζ = 1/4*": [43, 46, 77, 112, 113, 117, 121, 124, 129, 130, 134, 137, 139, 139, 139, "…", 822, 832, 840, 843, 843], "ζ = 1/2*": [82, 82, 88, 88, 121, 121, 121, 121, 133, 133, 135, 135, 135, 135, 140, 140, 148, 148, 152, 152, 154, 154, 159, 159, 165, 165, 174, 174, 181, 181, "…", 774, 774, 793, 793, 819, 819, 833, 833, 841, 841]}, "(ζ, ζ, ζ)": {"ζ = 0": [0, 0, 0, 115, 115, 115, 129, 129, 129, 135, 135, 135, 142, 142, 142, 144, 144, 144, 153, 153, 154, 155, 155, 158, 160, 165, 165, 166, 177, 177, 177, "…", 776, 776, 776, 811, 821, 833, 845, 845, 845], "ζ = 1/2*": [98, 98, 98, 98, 107, 107, 107, 107, 137, 137, 137, 137, 138, 138, 138, 138, 150, 150, 150, 150, 166, 166, 166, 166, 171, 171, 171, 171, 180, 180, 180, 180, 194, 194, 194, 194, 198, 198, 198, 198, 206, 206, 206, 206, 220, 220, 220, 220, 231, 231, 231, 231, 242, 242, 242, 242, 256, 256, 256, 256, "…", 749, 749, 749, 749, 755, 755, 755, 755, 760, 760, 760, 760, 808, 808, 808, 808, 838, 838, 838, 838], "ζ = 1": [106, 106, 106, 106, 106, 106, 109, 109, 113, 113, 113, 113, 146, 146, 146, 146, 146, 146, 148, 148, 148, 148, 171, 171, 171, 171, 181, 181, 181, 181, 181, 181, 197, 197, 197, 197, 197, 197, 202, 202, 208, 208, 208, 208, 208, 208, 236, 236, 241, 241, 241, 241, 241, 241, 259, 259, 259, 259, 264, 264, 265, 265, 265, 265, 265, 265, "…", 729, 729, 729, 729, 729, 729, 749, 749, 749, 749, 749, 749, 771, 771, 771, 771, 771, 771, 798, 798, 831, 831, 831, 831, 831, 831]}}, "density_of_states": {"bin_width_cm-1": 50, "percent_of_modes": [0, 1, 6, 8, 8, 9, 10, 11, 9, 7, 6, 4, 0, 5, 8, 4, 3]}, "mean_frequency_cm-1": 418, "mean_frequency_by_element_cm-1": {"Y": 190, "Al": 479, "Cr": 325, "O": 475}, "debye_temperature_of_the_mean_frequency_K": 801, "widest_gap_cm-1": 50, "branch_groups": [{"branches": 192, "range_cm-1": [0, 627], "kinetic_energy_percent": {"O": 57, "Y": 19, "Cr": 12, "Al": 12}}, {"branches": 48, "range_cm-1": [677, 845], "kinetic_energy_percent": {"O": 72, "Al": 26}}], "zero_point_energy_meV_per_atom": 77.7, "vibrational_free_energy_meV_per_atom": {"50 K": 78, "100 K": 77, "200 K": 71, "298 K": 59, "600 K": -12, "1000 K": -161}, "vibrational_entropy_J_per_K_mol_atoms": {"50 K": 0.4, "100 K": 2.6, "200 K": 8.9, "298 K": 15.1, "600 K": 29.4, "1000 K": 41.4}, "isochoric_heat_capacity_J_per_K_mol_atoms": {"50 K": 1.3, "100 K": 5.4, "200 K": 13.2, "298 K": 17.7, "600 K": 22.6, "1000 K": 24.1}, "isochoric_specific_heat_at_298_K_J_per_g_K": 0.551, "mean_on_site_force_constant_N_per_m": {"Y": 230, "Al": 440, "Cr": 375, "O": 243}, "rms_displacement_along_one_axis_at_298_K_Å": {"Y": 0.061, "Al": 0.058, "Cr": 0.054, "O": 0.068}, "rms_displacement_along_one_axis_at_0_K_Å": {"Y": 0.034, "Al": 0.041, "Cr": 0.035, "O": 0.052}}, "ground_state": {"method": "r²SCAN+U", "program": "dft", "energy_above_hull_meV_per_atom": 0, "magnetic_order": "ferromagnetic", "kind_of_order_is_decided_in_this_method": false}, "notes_on_the_results": {"notes": ["The optical frequencies at Γ are without the shift of the longitudinal modes, which takes none above the highest.", "The zone's boundary is listed only where a wave doubles the cell. The softest mode there has 55% of its kinetic energy on Y, 22% on O and 13% on Cr. Y moves furthest.", "The forces are those of its calculated ferromagnetic order at 0 K.", "The remaining notes are on the crystal's structure and ground state.", "The magnetic order is undecided, since the lowest states are too close to rank with confidence.", "The gap depends on the order: in r²SCAN+U and on the same k-points, another state, with opposed spins and no net moment, has a gap that is 0.30 eV wider."]}, "run_times": {"this_property": ["r²SCAN+U single point, 19 runs (spin-polarised): from 26 s (80 atoms, 16 k-points) to 3.5 min (160 atoms, 2×2×2 k-mesh) on 16 vCPUs (AMD EPYC), summing to 29 min.", "PBEsol+U single point, 2 runs (80 atoms, spin-polarised): 29 s (3×3×3 k-mesh) and 75 s (4×4×4 k-mesh) on 4 vCPUs.", "PBEsol+U relaxation (80 atoms, 3×3×3 k-mesh, spin-polarised, 5 steps): 73 s on 4 vCPUs (Intel Xeon 6975P-C).", "PBEsol+U single point with band energies, 2 runs (80 atoms, 4×4×4 k-mesh, spin-polarised): 42 s (bands at 8 k-points) and 45 s (bands at 17 k-points) on 16 vCPUs (AMD EPYC).", "PBEsol+U single point with band energies (80 atoms, 4×4×4 k-mesh, bands at 9 k-points, spin-polarised): 95 s on 4 vCPUs (Intel Xeon 6975P-C).", "PBEsol+U DFPT permittivity and Born charges with their ground state (80 atoms, 3×3×3 k-mesh, further k-points of its own for the field's response, spin-polarised): 58 s on 16 vCPUs (AMD EPYC).", "phonopy, phonon spectrum and thermal properties from given force constants (80 atoms): 12 s on 4 vCPUs (AMD EPYC).", "phonopy, phonon density of states from given force constants (80 atoms): 4 s on 4 vCPUs (AMD EPYC).", "phonopy, phonon dispersion from given force constants (80 atoms): 3 s on 4 vCPUs (AMD EPYC).", "Together these used 8.8 vCPU-hours."]}}